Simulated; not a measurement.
{"formula": "Mg2Rh3Ge", "space_group": "Cmmm", "property": "orbital make-up of the electronic states", "method": {"name": "r²SCAN, with Löwdin's projections of the states", "program": "our DFT code", "known_error": "In our tests on 61 crystals, our DFT code and VASP agreed within 0.05 eV on a centre and 1 point on a share nine times in ten, but another choice of orbitals often changes a share by 10 to 60% of itself, and typically moves a centre by 0.1 eV, or by 0.3 for an early metal's d and 0.7 for a metal's p."}, "notes": ["Our DFT code projects the states on free atoms' orbitals, made orthogonal by Löwdin's method, and our own script averages over energy, so counts and shares are approximate.", "A shell's centre is the mean energy of the middle 80% of its filled states, over all its element's atoms, and its marks are the means around their 10% and 90% points. Its count includes its share of the bonds, so a formally empty shell has one too.", "Energies are from the Fermi level, and states are counted down to −12 eV, or −17 for Ge 4s and Ge 4p. A shell may have gaps between its marks, so its centre is a mean and needn't be a level. Weight in a distant band can pull a mark far out, and the centre too.", "Densities of states are of both spins, and are converged to about 5%, except beside narrow peaks and in dips. Those at the Fermi level are averaged over about 0.1 eV, so beside a steep edge they take in its tail.", "The rest of the states lies in shells that aren't named, such as most elements' outer s, or in no orbital, as between the atoms. Most metals' empty p shells aren't projected on, so their neighbours' counts and shares take in part of that weight."], "values": {"filled_shells": {"Rh 4d": {"electrons_per_atom": 8.7, "centre_eV": -2.47, "lower_mark_eV": -4.5, "upper_mark_eV": -1.1}, "Ge 4s": {"electrons_per_atom": 1.4, "centre_eV": -9.73, "lower_mark_eV": -11.1, "upper_mark_eV": -4.6}, "Ge 4p": {"electrons_per_atom": 2.9, "centre_eV": -4.41, "lower_mark_eV": -6.3, "upper_mark_eV": -1.3}}, "states_at_the_fermi_level_per_eV_per_atom": 0.22, "mean_states_per_eV_per_atom_in_ranges_from_the_fermi_level": {"−1.5 to 0 eV": 0.8, "−0.3 to 0 eV": 0.25, "0 to 0.3 eV": 0.18, "0 to 1.5 eV": 0.33}, "shares_at_the_fermi_level_percent": {"Rh 4d": 70, "Ge 4p": 9, "Ge 4s": 1, "the rest": 19}, "states_at_the_fermi_level_per_eV_per_atom_of_its_element": {"Rh 4d": 0.3, "Ge 4s": 0.019, "Ge 4p": 0.12}}, "structure": {"cell": {"a": 4.303, "b": 12.934, "c": 6.134}, "sites": [["Mg", "2a", 0, 0, 0], ["Mg", "2d", 0, 0, 0.5], ["Mg", "4i", 0, 0.3332, 0], ["Rh", "4l", 0, 0.5, 0.2583], ["Rh", "8n", 0, 0.1725, 0.2689], ["Ge", "4j", 0, 0.342, 0.5]], "relaxed_in": "r²SCAN", "starting_structure": "a calculated one from the Alexandria database"}, "ground_state": {"method": "r²SCAN", "program": "our DFT code", "energy_above_hull_meV_per_atom": 8, "magnetic_order": "none"}, "notes_on_the_results": {"notes": ["Within 1.5 eV of the Fermi level the density of states, per eV and atom and averaged over about 0.1 eV, is highest (1.58) at the lower end of that range. Within 1.5 eV of the Fermi level it is lowest (0.15) at +0.30 eV.", "The remaining notes are on the crystal's structure and ground state.", "The crystal lies 8 meV per atom above another structure of this formula, one from OQMD in space group P-3m1."]}, "run_times": {"this_property": ["Our DFT code, r²SCAN single point with density of states (12 atoms, 486 k-points, 2,816-point k-mesh for the density of states): 60 s on 16 vCPUs (AMD EPYC)."]}}